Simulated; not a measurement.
{"formula": "Sr2ScGaO5", "space_group": "Ima2", "property": "surface energy and band edges", "of": {"face": "(2 1 1)", "terminations": ["Sc2O3, with O at 0.71 Å beneath it as cut", "SrO, with SrO at 0.19 Å and GaO at 0.51 Å beneath it as cut"]}, "method": {"name": "r²SCAN on a slab", "program": "dft"}, "notes": ["The cut breaks 17.0 Sr–O (2.50 to 3.06 Å), 5.7 Sc–O (2.07 to 2.22 Å) and 1.4 Ga–O (1.90 Å) bonds per nm², for the two new faces together.", "The slab's two sides differ, so its energy and stress are their means, and any pair of numbers is in the order of the terminations.", "The slab is bare and stoichiometric. A learned potential (PET-OMat) chose its cut.", "The remaining notes are on the crystal's structure and ground state.", "The gap in r²SCAN is typically 20 to 30% too narrow, by our tests."], "caution": "Some of these results are doubtful; see the notes after them.", "values": {"mean_surface_energy_J_per_m2": null, "ionisation_energy_eV": null, "electron_affinity_eV": null}, "structure": {"cell": {"a": 15.112, "b": 5.925, "c": 5.697}, "sites": [["Sr", "8c", 0.1116, 0.0205, 0], ["Sc", "4a", 0, 0, 0.4937], ["Ga", "4b", 0.25, 0.5722, 0.0238], ["O", "4b", 0.25, 0.6592, 0.3447], ["O", "8c", 0.012, 0.7465, 0.2459], ["O", "8c", 0.1441, 0.0663, 0.4721]], "relaxed_in": "r²SCAN", "starting_structure": "a calculated one from the Materials Project", "slab": {"atoms": 90, "thickness_A": 18.0, "surface_cell": {"a": 8.22, "b": 8.6, "gamma": 91.1}}}, "ground_state": {"method": "r²SCAN", "program": "dft", "energy_above_hull_meV_per_atom": 0, "magnetic_order": "none"}, "notes_on_the_results": {"notes": ["As cut, the slab has an electric field inside, from a polar cut or from charge that passes between its sides, and it wasn't relaxed. Another termination of this face needn't have one. Such a field tilts a slab's levels, and makes its energy depend on its thickness. So its figures are unreliable, and none is given as a value."], "on_the_method": {"known_error": "None applies, since it gives no value."}}, "run_times": {"this_property": ["The learned potential PET-OMat, first guess at the structure, which DFT may not use (18 atoms): 13 s on 4 vCPUs (AMD EPYC).", "The learned potential PET-OMat, screening and relaxations of candidate slabs, 6 runs (at most 128 atoms): from 2.3 min (1 face) to 5.3 min (12 faces) on 16 vCPUs, summing to 18 min.", "r²SCAN single point, 17 runs: from 13 s (36 atoms, 30 k-points) to 9.1 min (108 atoms, 35 k-points, cell with vacuum) on 16 vCPUs (AMD EPYC), summing to 33 min.", "r²SCAN single point, 6 runs (18 atoms): from 15 s (4×4×4 k-mesh) to 2.1 min (784 k-points) on 4 vCPUs, summing to 4.0 min.", "r²SCAN relaxation in a fixed cell, 2 runs (4 k-points, cell with vacuum): 54 s (72 atoms, 6 steps) and 96 s (108 atoms, 7 steps) on 16 vCPUs (AMD EPYC).", "r²SCAN single point with band energies (108 atoms, 6 k-points, bands at 17 k-points, cell with vacuum): 2.9 min on 16 vCPUs (AMD EPYC).", "r²SCAN single point with band energies, 2 runs (18 atoms, 32 k-points, bands at 1 k-point): 21 to 22 s each on 4 vCPUs (Intel Xeon).", "HSE06 single point (18 atoms, 32 k-points): 29 s on 16 vCPUs (AMD EPYC).", "HSE06 single point (72 atoms, 4 k-points, cell with vacuum): 52 min on 16 vCPUs (AMD EPYC).", "Together these used 29 vCPU-hours.", "These runs were for 6 cuts of its faces together."]}}